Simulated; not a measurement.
{"formula": "Mg2Sn", "space_group": "Fm-3m", "property": "Bader charges", "method": {"name": "r²SCAN, with Bader's analysis of the density", "program": "our DFT code", "known_error": "In our tests on over 100 crystals, our DFT code's and VASP's mean charges of an element differed by 0.01 e in the median, and by about 0.3 e at most, in perchlorates, where our DFT code's match a calculation with all the electrons."}, "notes": ["A Bader charge is not an oxidation state: in a salt it's usually smaller, and in an alloy it also counts how the atoms share the space.", "Our own script averages the atoms' charges, and gives any maximum of the density on a bond between two like atoms of a non-metal or metalloid to those atoms.", "The values leave out spin–orbit coupling.", "The remaining notes are on the crystal's structure and ground state.", "With spin–orbit coupling a gap in r²SCAN is usually too narrow, so it needn't be nearer the real one than the gap without."], "caution": "The crystal's structure or ground state is in some doubt; see the notes after the results.", "structure": {"cell": {"a": 6.761}, "sites": [["Mg", "8c", 0.25, 0.25, 0.25], ["Sn", "4a", 0, 0, 0]], "relaxed_in": "r²SCAN", "starting_structure": "a measured one from the Crystallography Open Database"}, "values": {"mean_charges_e": {"Mg": 1.52, "Sn": -3.03}, "mean_basin_volumes_Å3": {"Mg": 8.2, "Sn": 60.9}}, "ground_state": {"method": "r²SCAN", "program": "our DFT code", "energy_above_hull_meV_per_atom": 0, "magnetic_order": "none"}, "notes_on_the_results": {"notes": ["The remaining notes are on the crystal's structure and ground state.", "In r²SCAN, a gap as narrow as this crystal's is often half the real one, or less."]}, "run_times": {"this_property": ["Our DFT code, r²SCAN single point with Bader charges (3 atoms, 8×8×8 k-mesh): 2 s on 4 vCPUs (AMD EPYC)."]}}